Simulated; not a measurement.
{"formula": "MgZrO3", "space_group": "Pnma", "property": "effective masses", "method": {"name": "r²SCAN without spin–orbit coupling or phonons, as the bare bands' conductivity masses, averaged over each edge's carriers at 300 K", "program": "The DFT code and BoltzTraP2 26.3.1", "known_error": "In our tests against HSE06 with spin–orbit coupling, r²SCAN's mean masses were 8% off for the electrons of 12 semiconductors and 13% off for the holes of nine, which were mostly too light."}, "notes": ["A carrier's mass is the harmonic mean over directions.", "The distance to the next band is the least at one k-point, among the states within 0.1 eV of the edge.", "The remaining notes are on the crystal's structure and ground state.", "The gap in r²SCAN is typically 20 to 30% too narrow, by our tests."], "caution": "The crystal's structure or ground state is in some doubt; see the notes after the results.", "structure": {"cell": {"a": 5.48, "b": 7.848, "c": 5.328}, "sites": [["Mg", "4c", 0.0369, 0.25, 0.4952], ["Zr", "4a", 0, 0, 0], ["O", "4c", 0.4136, 0.25, 0.3671], ["O", "8d", 0.1727, 0.5715, 0.3324]], "relaxed_in": "r²SCAN", "starting_structure": "a calculated one from the Open Quantum Materials Database"}, "values": {"electron_mass_mₑ": 1.4, "electron_masses_by_direction_mₑ": {"along b": 1.1, "along a": 1.5, "along c": 1.6}, "electron_density_of_states_mass_mₑ": 1.8, "effective_density_of_conduction_states_at_300_K_per_cm3": 5.9e+19, "conduction_bottom_at": "Γ", "distance_to_the_next_conduction_band_eV": 0.0, "hole_mass_mₑ": 1.2, "hole_masses_by_direction_mₑ": {"along a": 0.84, "along b": 1.1, "along c": 2.4}, "hole_density_of_states_mass_mₑ": 1.2, "effective_density_of_valence_states_at_300_K_per_cm3": 3.1e+19, "valence_top_at": "Γ", "distance_to_the_next_valence_band_eV": 0.11}, "ground_state": {"method": "r²SCAN", "program": "dft", "energy_above_hull_meV_per_atom": 131, "magnetic_order": "none"}, "notes_on_the_results": {"notes": ["The remaining notes are on the crystal's structure and ground state.", "Another structure of this formula, one from Alexandria in space group R3c, lies 84 meV per atom below the crystal."]}, "run_times": {"this_property": ["r²SCAN single point with band energies, 5 runs (20 atoms, 36 k-points): from 8 s (bands at 54 k-points) to 15 s (bands at 320 k-points) on 16 vCPUs (AMD EPYC), summing to 62 s.", "r²SCAN single point with band energies (20 atoms, 36 k-points, bands at 39 k-points): 14 s on 4 vCPUs (AMD EPYC).", "BoltzTraP2, band interpolation and Boltzmann transport (20 atoms, 8 bands, 590 irreducible k-points): 27 s on 4 vCPUs (AMD EPYC).", "Together these used 19 vCPU-minutes."]}}